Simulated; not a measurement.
{"formula": "Tb3FeB7", "space_group": "Cmcm", "property": "plasma frequency and Fermi velocity", "method": {"name": "r²SCAN", "program": "Our DFT code and BoltzTraP2 26.3.1", "known_error": "In our tests on 28 metals, its plasma frequencies missed the measured ones by 13% in the median and were mostly too high, most of all in the magnets Fe and FeSn, at 1.7 and 2.6 times the measured."}, "notes": ["BoltzTraP2 interpolated the bands from 372 irreducible k-points. The sums over the Fermi surface are at 300 K, without spin–orbit coupling. The plasma frequency is Drude's, unscreened. All electrons are taken to have one mean free path λ, which isn't calculated. Correlations that make electrons heavier are left out.", "These are the figures of the magnetic order that is given, and can change much with that order.", "The remaining notes are on the crystal's structure and ground state.", "Tb is calculated as trivalent, with its 4f electrons held in the core, so their moment and levels are left out. Its PAW file is pslibrary's, regenerated with an added f projector that was set by agreement with VASP.", "r²SCAN puts the magnetic metals Cr, Fe and Co too low in energy beside many of their compounds, so one that has been made can seem unstable, most of all where that element is among its competing phases."], "caution": "The crystal's structure or ground state is in some doubt; see the notes after the results.", "structure": {"cell": {"a": 3.422, "b": 15.77, "c": 9.339}, "sites": [["Tb", "4c", 0, 0.2432, 0.25], ["Tb", "8f", 0, 0.1044, 0.5605], ["Fe", "4c", 0, 0.055, 0.25], ["B", "4c", 0, 0.4613, 0.25], ["B", "8f", 0, 0.2728, 0.5322], ["B", "8f", 0, 0.37, 0.6537], ["B", "8f", 0, 0.4774, 0.6005]], "relaxed_in": "r²SCAN", "starting_structure": "a calculated one from the Materials Project"}, "values": {"plasma_frequency_eV": 1.94, "rms_fermi_velocity_1e5_m_per_s": 3.04, "resistivity_times_mean_free_path_1e-16_ohm_m2": 41.7, "lowest_plasma_frequency_eV": 1.69, "highest_plasma_frequency_eV": 2.28, "resistivity_times_mean_free_path_along_best_axis_1e-16_ohm_m2": 30.0, "resistivity_times_mean_free_path_along_worst_axis_1e-16_ohm_m2": 54.7, "spin_polarisation_of_current_percent": -3}, "ground_state": {"method": "r²SCAN", "program": "our DFT code", "energy_above_hull_meV_per_atom": 12, "magnetic_order_without_4f_moments": "ferromagnetic"}, "notes_on_the_results": {"notes": ["The plasma frequency is 2.28 eV along a, 1.80 along c and 1.69 along b, with a root mean square of 1.94.", "The resistivity times λ is 30.0 × 10⁻¹⁶ Ω m² along a, 49.0 along c and 54.7 along b, with a harmonic mean of 41.7.", "The mean plasma frequency is 1.35 eV for the majority spin and 1.39 eV for the minority spin, which add in squares. In these sums the two spins have 0.07 and 0.10 states per eV and atom, with root-mean-square velocities of 3.28 and 2.85 × 10⁵ m/s. With one relaxation time, the current's spin polarisation is 3%, in favour of the minority spin.", "The remaining notes are on the crystal's structure and ground state.", "DFT often gives a metal weak moments, outside its 4f shells, that the real one lacks, so this one's may not be real."]}, "run_times": {"this_property": ["Our DFT code, r²SCAN single point with band energies, 5 runs (22 atoms, 432 k-points, spin-polarised): from 51 s (bands at 72 k-points) to 74 s (bands at 320 k-points) on 16 vCPUs (AMD EPYC), summing to 5.2 min.", "BoltzTraP2, band interpolation and Boltzmann transport, 3 runs (22 atoms, 12 bands): from 4 s (72 irreducible k-points) to 4 s (372 irreducible k-points) on 4 vCPUs (AMD EPYC), summing to 12 s.", "Together these used 83 vCPU-minutes."]}}